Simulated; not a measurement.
{"material": "amorphous Hf₇₂Sr₁₈Mg₁₀ oxide", "family": "amorphous high-κ oxides", "design": {"base": "Hf", "second": "Sr", "second_percent": 18, "third": "Mg", "third_percent": 10, "fourth": null, "fourth_percent": 0, "nitrogen": 0}, "nominal_atomic_percent": {"Hf": 26.47, "Mg": 3.68, "O": 63.24, "Sr": 6.62}, "method": "One cell of this glass, which learned potentials quenched from the melt and DFT then relaxed. One cell's values scatter about the glass's. Springs kept the hot anions from pairing. So fast a quench leaves more disorder than a real glass has, and the composition may really crystallise or unmix. VASP then calculated the cells in r²SCAN+rVV10 at one k-point, without spin. A cell counts as relaxed if no force is over 0.15 eV/Å. A learned potential proposes how the ions follow a strain or a field, and directions in which it slides are pinned. That can leave one cell's modulus a fifth too high. The moduli are Voigt's averages, an upper bound. Neighbours are counted within 1.32 times the cation's usual distance to its three nearest anions, and their means are over the cations. The mean bond length averages each kind of bond's median. The formation energy is from the elements' crystals and molecules, whose runs had their own cutoff and k-meshes, with no correction. The electrons' responses are plain r²SCAN's. The spectrum is of independent electrons on a finer mesh, with the empty bands raised by HSE06's shift. Tauc's line is fitted where α is 30,000 to 200,000 per cm, and no gap is given where it ends well below the cells' lowest transitions. The index is at 633 nm, from ε∞ in a finite field, with that spectrum's dispersion.", "check_against_measurements": {"summary": "Against measurements on dense films and bulk glasses of oxides and oxynitrides, this method's mean error, and its root-mean-square error in a change, were: density 1% low and 5% (45 cases); Young's modulus 18% low and 21% (29 cases); index 1% high and 3% (34 cases); dielectric constant κ 3% low and 37% (76 cases); Tauc gap 13% low and 23% (31 cases, and 1 with no value). Over amorphous materials of all sorts, they were 1% high and 2% for 50 bond lengths, and 1% high and 13% for 53 coordination numbers. No formation energy or thermal conductivity was compared.", "properties": {"density": {"bar": "met", "least_change_taken_as_resolved": "12%"}, "Young's modulus": {"bar": "missed, with an error in a change of 21% (23% among films), against a bar of 11% and 64% for predicting no change", "least_change_taken_as_resolved": "26%"}, "refractive index": {"bar": "missed, with an error in a change of 4.1% among films, against a bar of 3.5% and 19% for predicting no change", "least_change_taken_as_resolved": "7%"}, "dielectric constant κ": {"bar": "missed, with an error in a change of 37% (45% among films), against a bar of 15% and 90% for predicting no change", "least_change_taken_as_resolved": "57%"}, "Tauc gap": {"bar": "missed, with an error in a change of 23%, against a bar of 9% and 39% for predicting no change", "least_change_taken_as_resolved": "26%"}, "mean bond length": {"bar": "missed, with an error in a change of 2.7% among films, against a bar of 2% and 22% for predicting no change", "least_change_taken_as_resolved": "4%"}, "mean coordination number": {"bar": "missed, with an error in a change of 13% (15% among films), against a bar of 10% and 69% for predicting no change", "least_change_taken_as_resolved": "17%"}}}, "atoms_in_the_cell": {"Hf": 26, "Mg": 4, "O": 62, "Sr": 6}, "density_g_per_cm3": 8.24, "youngs_modulus_gpa": 151.033, "mean_coordination": 6.25, "mean_bond_length_angstrom": 2.196, "formation_energy_ev_per_atom": -3.631, "bulk_modulus_gpa": 117.621, "shear_modulus_gpa": 58.722, "failures": [], "structure_from_the_learned_potential": {"cubic_cell_side_angstrom": 10.826, "positions_angstrom": {"Hf": [[0.054, 2.478, 1.307], [7.714, 1.545, 0.627], [2.883, 9.025, 1.762], [3.446, 1.179, 10.596], [7.111, 8.21, 2.695], [5.344, 4.129, 9.638], [7.507, 7.179, 10.417], [3.361, 7.682, 9.517], [4.954, 3.192, 2.68], [9.479, 4.435, 9.761], [7.583, 0.856, 4.983], [2.681, 9.136, 5.101], [5.824, 9.744, 10.204], [7.951, 4.463, 6.819], [5.193, 5.837, 4.697], [10.616, 7.239, 8.365], [3.632, 0.043, 7.548], [6.891, 1.707, 8.257], [2.59, 5.937, 6.552], [1.789, 4.803, 3.064], [8.591, 9.741, 8.267], [5.261, 0.012, 2.834], [4.633, 6.184, 1.118], [10.175, 2.613, 4.552], [2.392, 3.077, 5.919], [1.961, 4.26, 9.816]], "Mg": [[10.55, 2.055, 8.024], [2.345, 1.287, 2.847], [5.342, 2.943, 5.827], [0.006, 10.154, 6.284]], "O": [[2.923, 2.925, 3.843], [0.266, 3.002, 9.752], [5.1, 4.237, 0.929], [7.277, 2.46, 6.244], [0.993, 9.342, 1.504], [3.808, 6.786, 7.83], [10.634, 3.911, 2.921], [6.49, 5.669, 6.309], [1.597, 4.132, 1.057], [6.738, 2.695, 10.087], [3.934, 5.364, 2.93], [0.388, 5.628, 9.654], [9.138, 5.687, 8.055], [9.565, 0.522, 5.247], [9.066, 3.281, 0.607], [9.435, 8.339, 9.689], [5.754, 3.379, 7.835], [7.664, 0.27, 9.662], [9.63, 0.839, 0.987], [3.662, 5.567, 10.081], [3.693, 9.956, 0.228], [8.731, 3.037, 8.314], [0.564, 2.291, 6.238], [2.348, 0.625, 9.053], [9.018, 7.798, 2.907], [4.083, 1.492, 1.872], [7.163, 10.209, 3.528], [6.641, 5.588, 9.531], [5.212, 7.715, 10.587], [4.397, 9.882, 5.918], [8.453, 2.186, 3.745], [6.693, 2.54, 1.983], [5.568, 1.47, 4.236], [6.983, 8.565, 8.873], [3.094, 10.344, 3.429], [1.952, 10.086, 6.725], [10.145, 0.173, 8.135], [1.39, 8.119, 9.368], [6.593, 6.472, 1.636], [0.726, 9.12, 4.665], [2.131, 4.245, 7.722], [3.56, 3.01, 9.863], [3.991, 4.523, 5.811], [4.344, 9.222, 8.644], [7.322, 8.855, 0.71], [1.145, 6.578, 3.009], [1.708, 1.331, 0.817], [6.365, 7.387, 4.363], [0.959, 6.994, 6.784], [9.612, 8.541, 6.992], [3.498, 7.212, 5.156], [4.936, 8.827, 2.471], [6.096, 0.223, 0.967], [1.43, 4.776, 5.088], [6.066, 4.168, 4.063], [2.862, 7.255, 0.902], [8.933, 5.903, 0.226], [9.206, 4.395, 5.323], [3.789, 1.811, 6.542], [0.446, 1.529, 3.163], [7.296, 10.786, 6.983], [5.123, 0.735, 9.058]], "Sr": [[0.1, 7.14, 0.972], [8.118, 4.549, 2.542], [0.492, 10.385, 10.207], [10.35, 6.895, 4.801], [10.057, 10.161, 3.002], [5.769, 8.128, 6.826]]}}, "structure_relaxed_by_dft": {"cubic_cell_side_angstrom": 10.802, "positions_angstrom": {"Hf": [[0.054, 2.481, 1.307], [7.693, 1.538, 0.622], [2.85, 8.975, 1.784], [3.459, 1.161, 10.584], [7.1, 8.187, 2.688], [5.331, 4.12, 9.604], [7.498, 7.165, 10.395], [3.352, 7.683, 9.508], [4.936, 3.191, 2.66], [9.464, 4.421, 9.74], [7.556, 0.851, 4.966], [2.67, 9.108, 5.109], [5.814, 9.72, 10.189], [7.91, 4.454, 6.822], [5.17, 5.829, 4.684], [10.59, 7.223, 8.347], [3.63, 0.047, 7.537], [6.886, 1.7, 8.228], [2.582, 5.917, 6.545], [1.79, 4.796, 3.063], [8.574, 9.717, 8.255], [5.23, 0.0, 2.839], [4.626, 6.176, 1.106], [10.141, 2.61, 4.553], [2.391, 3.061, 5.909], [1.966, 4.247, 9.798]], "Mg": [[10.538, 2.047, 8.011], [2.331, 1.282, 2.834], [5.339, 2.942, 5.791], [0.003, 10.145, 6.278]], "O": [[2.911, 2.93, 3.828], [0.269, 2.99, 9.741], [5.099, 4.234, 0.912], [7.271, 2.455, 6.213], [0.971, 9.322, 1.503], [3.79, 6.786, 7.814], [10.612, 3.923, 2.921], [6.465, 5.673, 6.3], [1.594, 4.131, 1.062], [6.72, 2.691, 10.06], [3.93, 5.351, 2.915], [0.396, 5.616, 9.63], [9.115, 5.676, 8.046], [9.538, 0.532, 5.244], [9.041, 3.274, 0.608], [9.412, 8.32, 9.67], [5.77, 3.385, 7.797], [7.653, 0.269, 9.644], [9.613, 0.837, 0.984], [3.653, 5.556, 10.046], [3.658, 9.904, 0.235], [8.709, 3.022, 8.297], [0.57, 2.273, 6.226], [2.35, 0.63, 9.037], [9.011, 7.763, 2.883], [4.068, 1.487, 1.873], [7.138, 10.176, 3.506], [6.63, 5.584, 9.492], [5.207, 7.695, 10.559], [4.393, 9.857, 5.896], [8.435, 2.166, 3.712], [6.673, 2.54, 1.971], [5.555, 1.461, 4.225], [6.968, 8.546, 8.855], [3.085, 10.318, 3.43], [1.949, 10.065, 6.722], [10.128, 0.172, 8.118], [1.38, 8.11, 9.347], [6.592, 6.46, 1.615], [0.72, 9.111, 4.655], [2.126, 4.227, 7.709], [3.562, 2.996, 9.849], [3.982, 4.514, 5.804], [4.343, 9.212, 8.624], [7.304, 8.85, 0.71], [1.207, 6.605, 3.01], [1.71, 1.34, 0.815], [6.354, 7.374, 4.352], [0.959, 6.987, 6.766], [9.586, 8.52, 6.973], [3.498, 7.187, 5.14], [4.908, 8.78, 2.457], [6.051, 0.235, 0.957], [1.421, 4.765, 5.085], [6.039, 4.145, 4.063], [2.851, 7.231, 0.868], [8.921, 5.885, 0.228], [9.164, 4.381, 5.318], [3.803, 1.811, 6.529], [0.443, 1.535, 3.161], [7.274, 10.759, 6.961], [5.113, 0.738, 9.048]], "Sr": [[0.101, 7.114, 0.975], [8.099, 4.54, 2.544], [0.49, 10.369, 10.192], [10.324, 6.873, 4.79], [10.03, 10.142, 2.995], [5.77, 8.102, 6.814]]}}, "run_times": ["melt and quench on the learned potential PET-MAD-S 1.6 (with VASP's single points, to correct its pressure), 6 runs (98 to 103 atoms): 6,300 to 7,279 s each on 4 vCPUs (AMD EPYC, Intel Xeon).", "r²SCAN+rVV10 relaxation in VASP, 6 runs (98 to 103 atoms): 279 to 2,348 s each on 16 vCPUs (AMD EPYC, Intel Xeon).", "r²SCAN response to a field in VASP, 4 runs (98 to 103 atoms): 1,001 to 2,096 s each on 16 vCPUs (AMD EPYC, Intel Xeon).", "r²SCAN+rVV10 force constants in VASP, 4 runs (98 to 103 atoms): 573 to 1,293 s each on 16 vCPUs (AMD EPYC, Intel Xeon).", "r²SCAN+rVV10 elastic constants in VASP, 6 runs (98 to 103 atoms): 918 to 2,451 s each on 16 vCPUs (AMD EPYC, Intel Xeon).", "HSE06 levels in VASP, 4 runs (98 to 103 atoms): 235 to 294 s each on 16 vCPUs (AMD EPYC, Intel Xeon).", "r²SCAN optical spectrum in VASP, 4 runs (98 to 103 atoms): 636 to 1,238 s each on 16 vCPUs (AMD EPYC, Intel Xeon)."]}